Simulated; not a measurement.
{"formula": "MoTe2", "space_group": "P-6m2", "property": "point defect", "of": {"defect": "Te vacancy", "site": ["Te", "2g", 0, 0, 0.4037]}, "method": {"name": "DD-RSH-CAM supercell at one k-point, with the atoms held where r²SCAN+rVV10 left them after a search in PBEsol, and corrected for its size", "program": "VASP 6.6.1, with our DFT code for the band gap and the permittivities, and pydefect 0.10.1 for the correction", "known_error": "Seven anion vacancies' levels were 0.2 eV from measured ones on average."}, "notes": ["Charges from +2 to −2 were calculated, in a supercell of 81 atoms whose images lie 10.6 Å apart. There, at one mean-value k-point, away from Γ, VASP relaxed 13 defect structures with PBEsol, and then, with r²SCAN+rVV10, the best at each charge that the defect held. A relaxation stops, often at its first step in the second functional, once it is predicted to gain under 4 meV more in the first or 8 meV in the second, and that gain is counted. One that runs out of steps may have up to 50 meV left. The size correction (after Kumagai and Oba) uses a static permittivity of 7.2 to 19.6 by axis. Of three sites it is on the one that is lowest at a charge of +2, by 0.02 and 0.12 eV in PBEsol. Its other charges were started only there, and on another site its levels may differ.", "The remaining notes are on the crystal's structure and ground state.", "Without spin–orbit coupling, a narrow gap in r²SCAN+rVV10 of a compound of Sb, Te, Hg or Tl can be too wide as well as too narrow."], "caution": "Some of these results are doubtful; see the notes after them.", "structure": {"cell": {"a": 3.54, "c": 22.015}, "sites": [["Mo", "1a", 0, 0, 0], ["Mo", "2h", "1/3", "2/3", 0.3222], ["Te", "2g", 0, 0, 0.2406], ["Te", "2g", 0, 0, 0.4037], ["Te", "2h", "1/3", "2/3", 0.0815]], "relaxed_in": "r²SCAN+rVV10", "starting_structure": "a calculated one from the Alexandria database"}, "values": {"stable_charges": null, "transition_levels": null}, "ground_state": {"method": "r²SCAN+rVV10", "program": "our DFT code", "energy_above_hull_meV_per_atom": 11, "magnetic_order": "none"}, "notes_on_the_results": {"notes": ["VASP then ran DD-RSH-CAM on three of the defect's structures and on the perfect cell, with the atoms held. Those are the states that were stable in r²SCAN or might become so, and the hybrid hasn't tested any other charge. The valence-band top is the perfect cell's highest level, moved by r²SCAN's step from its k-point to the true top, and the gap of 1.2 eV is DD-RSH-CAM's by our DFT code. These values leave out spin–orbit coupling, which narrows the ground state's gap by 0.02 eV. DD-RSH-CAM's share of exact exchange falls from 100% at short range to 7% at long range, which is the inverse of the crystal's electronic permittivity, and is half way between at 0.4 Å. Where a band edge is made of d levels whose shell isn't full, DD-RSH-CAM's gap can be far too wide: by 1 to 3 eV in the monoxides from MnO to NiO (Liu et al., 2020, J. Phys.: Condens. Matter 32, 015502). In our tests it is 0.7 eV too wide in TiO₂, whose shell is empty, and in LiCoO₂, whose cobalt has no moment, it is 6.5 eV where HSE06 gives 4.2.", "Its levels in DD-RSH-CAM aren't settled, since not every run finished soundly.", "Counting from the valence-band top, the study from r²SCAN+rVV10's energies, in HSE06's gap of 1.3 eV, has (0/−1) at 0.91 eV; (−1/−2) at 1.19 eV. That puts (0/−1) 0.36 eV and (−1/−2) 0.09 eV below HSE06's conduction-band bottom.", "These further numbers aren't settled. By DD-RSH-CAM's own states, at 0 and −1, (0/−1) lies 0.61 eV below the conduction-band bottom.", "The remaining notes are on the crystal's structure and ground state.", "The crystal lies 11 meV per atom above another structure of this formula, a measured one (COD 9009147) in space group P6_3/mmc."]}, "run_times": {"this_property": ["Our DFT code, r²SCAN DFPT permittivity and Born charges with their ground state (9 atoms, 162 k-points, further k-points of its own for the field's response): 23 s on 16 vCPUs (AMD EPYC).", "Our DFT code, RPA@r²SCAN dielectric matrix at one q-point with its ground state (9 atoms, 9 k-points, 997 empty bands, 150 eV screening cutoff): 46 s on 16 vCPUs (AMD EPYC).", "Our DFT code, DD-RSH-CAM single point, 2 runs (9 atoms, 128 k-points): 79 to 94 s each on 16 vCPUs (AMD EPYC).", "Our DFT code, DD-RSH-CAM's screened stand-in single point with band energies (9 atoms, 128 k-points, bands at 3 k-points): 2.4 min on 16 vCPUs (AMD EPYC).", "Our DFT code, r²SCAN single point, 2 runs (9 atoms): 6 s (49 k-points) and 12 s (242 k-points) on 4 vCPUs (AMD EPYC).", "Our DFT code, r²SCAN single point with band energies, 3 runs (9 atoms): from 11 s (128 k-points, bands at 4 k-points) to 22 s (162 k-points, bands at 75 k-points) on 4 vCPUs (AMD EPYC), summing to 47 s.", "Our DFT code, HSE06 single point with band energies (9 atoms, 128 k-points, bands at 3 k-points): 1.9 min on 16 vCPUs (AMD EPYC).", "Our DFT code, HSE06 single point (9 atoms, 128 k-points): 57 s on 16 vCPUs (AMD EPYC).", "Our DFT code, r²SCAN DFPT Γ-point phonons, permittivity and Born charges with their ground state (9 atoms, 162 k-points, further k-points of its own for the field's response): 67 s on 16 vCPUs (AMD EPYC).", "pydefect, finite-size charge corrections, 13 runs: 2 to 4 s each on 4 vCPUs, summing to 35 s.", "Its runs, timed or not, include those on the perfect crystal, and the semilocal search for the defect's structures."]}}